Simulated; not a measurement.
{"formula": "CoF2·2H2O", "space_group": "P-1", "property": "altermagnetism and spin splitting", "method": {"name": "r²SCAN+U+rVV10 (U = 2.3 eV on Co)", "program": "our DFT code", "known_error": "Its classing of a given order agreed with a second analysis for all 137 antiferromagnets in our tests, so it is as sure as the calculated order and structure."}, "notes": ["The remaining notes are on the crystal's structure and ground state.", "In our tests on oxides, the gap in r²SCAN with a U missed measured ones by 0.5 eV on average, and was about as often too wide as too narrow.", "r²SCAN+U+rVV10 can choose the wrong magnetic order, or give one to a crystal that really has none.", "With a U, an order of the d orbitals can distort a crystal far more than it really does."], "structure": {"cell": {"a": 3.112, "b": 4.903, "c": 4.961, "alpha": 101.7, "beta": 96.34, "gamma": 96.57}, "sites": [["Co", "1a", 0, 0, 0], ["O", "2i", 0.0171, 0.7304, 0.2608], ["H", "2i", 0.1909, 0.4399, 0.76], ["H", "2i", 0.1929, 0.7653, 0.4438], ["F", "2i", 0.4219, 0.7818, 0.7711]], "relaxed_in": "r²SCAN+U+rVV10 (U = 2.3 eV on Co)", "starting_structure": "a calculated one, made by putting other elements into a structure from the Materials Project or the Crystallography Open Database and relaxing it with the learned potential PET-OMat"}, "values": {"is_altermagnet": false, "largest_spin_moment_within_a_sphere_μB": 2.64}, "ground_state": {"method": "r²SCAN+U+rVV10", "program": "our DFT code", "energy_above_hull_meV_per_atom": 8, "magnetic_order": "antiferromagnetic"}, "repeats": [{"of": "an analysis of altermagnetism", "report": ["VASP calculated it again in r²SCAN+U+rVV10, from its magnetic order and with no atom moved. The largest moment in an atom's sphere is 2.65 μB, where it was 2.64.", "Spin symmetry: it isn't an altermagnet, since a translation takes one spin's atoms to the other's, which makes the two spins' bands the same at every k-point. None of the orders that the ground state searched is one.", "VASP made no search of its own for magnetic orders."], "run_times": {"this_calculation": ["Our DFT code, r²SCAN+U+rVV10 single point, 3 runs (18 atoms, spin-polarised): from 5 s (72 k-points) to 15 s (270 k-points) on 16 vCPUs, summing to 25 s.", "Our DFT code, r²SCAN+U+rVV10 single point, 2 runs (18 atoms, 36 k-points, spin-polarised, light settings): 10 s each on 4 vCPUs (Intel Xeon).", "Our DFT code, r²SCAN+U+rVV10 search for the lowest filling of the orbitals, 2 runs (18 atoms, 20 k-points, spin-polarised, light settings): 11 s to 2.7 min each on 4 vCPUs (Intel Xeon)."]}}], "notes_on_the_results": {"notes": ["In the calculated order, spins are parallel out to 3.11 Å, and opposed in all of the Co–Co pairs at 4.90 Å and in all at 4.96 Å. The real crystal's pattern can be another.", "It isn't an altermagnet, since a translation takes one spin's atoms to the other's, which makes the two spins' bands the same at every k-point. None of the orders that were searched is one.", "The remaining notes are on the crystal's structure and ground state.", "The crystal's relaxation began in space group C2/m with 9 atoms in the primitive cell, and didn't keep that symmetry."]}}